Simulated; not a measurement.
{"formula": "PbFe2(AsO4)2(OH)2", "space_group": "C2/m", "property": "band gap and magnetic moments under pressure", "method": {"name": "r²SCAN+U (U = 2.5 eV on Fe), from cells of slightly less and more volume with the shape and atoms relaxed, at 0 K", "program": "dft", "known_error": "In our tests of r²SCAN on nine mostly stiff crystals without moments, the gap's dE/d ln V was on average 1.0 eV from the measured one and its dE/dP 7 meV per GPa, though a soft crystal's error per GPa can be many times that, and those tests say nothing of a magnet's slopes."}, "notes": ["The slopes leave out spin–orbit coupling, which can change them.", "The remaining notes are on the crystal's structure and ground state.", "In our tests on oxides, the gap in r²SCAN with a U missed measured ones by 0.5 eV on average, and was about as often too wide as too narrow.", "r²SCAN+U can choose the wrong magnetic order, or give one to a crystal that really has none."], "caution": "Some of these results are doubtful; see the notes after them.", "structure": {"cell": {"a": 9.109, "b": 6.23, "c": 7.624, "beta": 114.01}, "sites": [["Pb", "2a", 0, 0, 0], ["Fe", "4f", 0.25, 0.25, 0.5], ["H", "4i", 0.2156, 0, 0.7383], ["As", "4i", 0.4194, 0, 0.2155], ["O", "4i", 0.1776, 0, 0.5983], ["O", "4i", 0.283, 0, 0.991], ["O", "4i", 0.3121, 0, 0.3591], ["O", "8j", 0.0353, 0.2761, 0.269]], "relaxed_in": "r²SCAN+U (U = 2.5 eV on Fe)", "starting_structure": "a measured one from the Crystallography Open Database"}, "values": {"gap_slope_with_pressure_meV_per_GPa": -5.0, "gap_slope_with_log_volume_eV": 0.47, "least_direct_gap_slope_with_log_volume_eV": 0.29, "log_moment_slope_with_log_volume": 0.06, "hydrostatic_bulk_modulus_GPa": 94.3}, "ground_state": {"method": "r²SCAN+U", "program": "dft", "energy_above_hull_meV_per_atom": 6, "band_gap_eV": 2.29, "band_gap_with_spin_orbit_eV": 2.27, "magnetic_order": "antiferromagnetic"}, "notes_on_the_results": {"notes": ["With 2% less and more volume (steps of 0.02 in ln V), and the shape and atoms relaxed, in the same magnetic order, the pressure changes by +2.00 and −1.77 GPa, which is a bulk modulus of 94.3 GPa. Each 1% of volume changes a by 0.34%, b by 0.31% and c by 0.39%, and the angles too.", "The r²SCAN+U gap changes by −12 meV when squeezed and by +7 meV when stretched, so dE/d ln V is 0.47 eV and dE/dP is −5.0 meV per GPa. The two sides differ, so that slope is rough.", "The least direct gap changes by −8 meV when squeezed and by +4 meV when stretched, so its dE/d ln V is 0.29 eV and its dE/dP is −3.1 meV per GPa. The two sides differ, so that slope is rough.", "The integral of the spin density's size, which is 0.55 μB per atom, changes by −0.12% when squeezed and by +0.11% when stretched, so d ln m/d ln V is 0.06.", "A slope of under 1 eV in the volume is within the method's error, so even its sign is unsure."]}, "run_times": {"this_property": ["r²SCAN+U relaxation in a fixed cell, 9 runs (34 atoms, 100 k-points, spin-polarised): from 30 s (2 steps) to 90 s (6 steps) on 16 vCPUs (AMD EPYC), summing to 8.4 min.", "r²SCAN+U single point with band energies, 3 runs (34 atoms, 100 k-points, spin-polarised): from 30 s (bands at 38 k-points) to 56 s (bands at 51 k-points) on 16 vCPUs (AMD EPYC), summing to 2.1 min.", "Together these used 2.8 vCPU-hours."]}}